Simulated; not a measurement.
{"formula": "KAg2F3", "space_group": "Cmc2_1", "property": "band gap", "method": {"name": "HSE06, without phonons or spin–orbit coupling, but for the values that name the coupling", "program": "dft", "known_error": "In our tests on 80 compounds of Cu or Ag, HSE06 missed the measured gap by 0.35 eV on average, and was usually too narrow."}, "notes": ["Coordinates of k are in the reciprocal axes of the conventional cell."], "caution": "The crystal's structure or ground state is in some doubt; see the notes after the results.", "values": {"band_gap_eV": 2.46, "gap_type": "indirect", "valence_top_at": "zone-boundary point k = (1, 0, 0)", "conduction_bottom_at": "Γ", "least_direct_gap_eV": 2.52, "least_direct_gap_at": "Γ", "band_gap_with_spin_orbit_eV": 2.42}, "structure": {"cell": {"a": 12.104, "b": 5.411, "c": 5.786}, "sites": [["K", "4a", 0, 0.1655, 0], ["Ag", "8b", 0.1868, 0.3711, 0.4984], ["F", "4a", 0, 0.3467, 0.4963], ["F", "8b", 0.1685, 0.0011, 0.749]], "relaxed_in": "r²SCAN", "starting_structure": "a calculated one from the Alexandria database"}, "ground_state": {"method": "r²SCAN", "program": "dft", "energy_above_hull_meV_per_atom": 42, "band_gap_eV": 1.18, "magnetic_order": "none"}, "notes_on_the_results": {"notes": ["The gap with spin–orbit coupling is HSE06's, less the 0.04 eV that the coupling takes from the gap in r²SCAN on this structure.", "The remaining notes are on the crystal's structure and ground state.", "The crystal's relaxation moved far from the starting structure.", "The crystal's structure is within 0.1 Å of space group Cmcm."]}, "run_times": {"this_property": ["HSE06 single point with band energies (12 atoms, 90 k-points, bands at 4 k-points): 52 s on 16 vCPUs (Intel Xeon).", "r²SCAN+SOC single point with band energies (12 atoms, 48 k-points, with a search for the band edges over many further k-points): 52 s on 16 vCPUs (Intel Xeon).", "Together these used 28 vCPU-minutes.", "Of these, the runs added for a study of the band edges with spin–orbit coupling (methods run: r²SCAN+SOC) used 14 vCPU-minutes.", "A calculation may also rest on runs that weren't added for it."]}}